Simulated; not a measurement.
{"formula": "Ru2NbIn", "space_group": "Fm-3m", "property": "Mössbauer parameters", "of": {"nucleus": "99Ru"}, "method": {"name": "r²SCAN", "program": "dft", "known_error": "In our tests its isomer shifts missed 11 measured ones by 0.06 mm/s on average, of a range of 1.9."}, "notes": ["The parameters are for atoms at rest. Velocities are for the γ ray of 89.4 keV.", "The isomer shift is against Ru metal, from the density at the nucleus by a straight line that is fitted to the measured shifts of 11 sites. Four of those are complex ions, which we calculated in salts of our own choice."], "values": {"sites": {"Ru": {"isomer_shift_mm_per_s": -0.43, "quadrupole_coupling_mm_per_s": 0}}}, "structure": {"cell": {"a": 6.34}, "sites": [["Ru", "8c", 0.25, 0.25, 0.25], ["Nb", "4a", 0, 0, 0], ["In", "4b", 0.5, 0.5, 0.5]], "relaxed_in": "r²SCAN", "starting_structure": "a calculated one from the Open Quantum Materials Database"}, "ground_state": {"method": "r²SCAN", "program": "dft", "energy_above_hull_meV_per_atom": 0, "magnetic_order": "none"}, "notes_on_the_results": {"notes": ["By Löwdin's projections, Ru's d orbitals hold 7.45 electrons. These counts move charge from anions to cations, so they compare only between sites with like neighbours, and to about 0.03 electron."]}, "run_times": {"this_property": ["r²SCAN single point with electric field gradients, 2 runs (4 atoms): 10 s (18×18×18 k-mesh) and 18 s (25×25×25 k-mesh) on 4 vCPUs (AMD EPYC).", "r²SCAN single point (4 atoms, 15×15×15 k-mesh): 10 s on 4 vCPUs (AMD EPYC).", "Together these used 2.5 vCPU-minutes."]}}